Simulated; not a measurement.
{"formula": "Zr3Co2IrGa3", "space_group": "P-62m", "property": "altermagnetism and spin splitting", "method": {"name": "r²SCAN", "program": "dft", "known_error": "Its classing of a given order agreed with a second analysis for all 137 antiferromagnets in our tests, and r²SCAN overstated the largest splitting by 40% in the one metal that we set against photoemission (Yang et al., arXiv:2405.12575)."}, "notes": ["The remaining notes are on the crystal's structure and ground state.", "r²SCAN puts the magnetic metals Cr, Fe and Co too low in energy beside many of their compounds, so one that has been made can seem unstable, most of all where that element is among its competing phases.", "r²SCAN can give a metal moments that are too large, or that the real one lacks, and can choose the wrong order."], "values": {"is_altermagnet": true, "largest_spin_moment_within_a_sphere_μB": 1.05, "wave_type": "i", "mean_splitting_in_the_top_1_eV_of_filled_states_eV": 0.013, "mean_splitting_in_the_bottom_1_eV_of_empty_states_eV": 0.006, "largest_splitting_in_those_filled_states_eV": 0.104, "largest_spin_polarisation_of_a_current_percent": 0, "is_clearly_below_other_sorts_of_order": null, "best_other_order_less_best_altermagnet_meV_per_magnetic_atom": 14}, "structure": {"cell": {"a": 7.037, "c": 3.387}, "sites": [["Zr", "3f", 0.4016, 0, 0], ["Co", "2d", "1/3", "2/3", 0.5], ["Ir", "1a", 0, 0, 0], ["Ga", "3g", 0.7253, 0, 0.5]], "relaxed_in": "r²SCAN", "starting_structure": "a calculated one from the Open Quantum Materials Database"}, "ground_state": {"method": "r²SCAN", "program": "dft", "energy_above_hull_meV_per_atom": 33, "magnetic_order": "antiferromagnetic"}, "notes_on_the_results": {"notes": ["In the calculated order, spins are parallel out to 3.39 Å, and opposed in all of the Co–Co pairs at 4.06 Å and in all at 5.29 Å. The real crystal's pattern can be another.", "It is an altermagnet, of i-wave type. No translation or inversion takes one spin's atoms to the other's, but a twofold rotation does. So the two spins' bands are split, with a sign that changes across six surfaces through Γ. Of the orders that were searched, the best that isn't an altermagnet lies 14 meV per Co higher. That compares the best order of each sort on the structure and k-points of the search's rougher runs, and so leaves out what each gains by relaxing. An order that alternates from cell to cell is no altermagnet. For each of the 3 distinct ways to double the cell, the one that is most like this order was also run, with no atom moved from this order's own relaxed structure. The lowest of those, which alternates across the (100) planes, lies 14 meV per Co higher. The energy that is given for the best other order counts the lowest of the doubled cells too.", "The splittings leave out spin–orbit coupling, and are between each band and the same band of the other spin at its k-point. A mean splitting is over a mesh of 1,009 k-points that is skewed to keep off the planes where symmetry allows no splitting. The largest splitting found in the top 1 eV of the filled states is 0.10 eV, between −0.25 and −0.14 eV from the Fermi level, at a point near k = (0.29, 0.14, 0.44). Bands are paired in order of energy, which understates a splitting where they cross. By its symmetry, a current is unpolarised in every direction. Here k is in the reciprocal axes of the conventional cell."]}, "run_times": {"this_property": ["r²SCAN single point with band energies (9 atoms, 735 k-points, bands at 504 k-points, spin-polarised): 45 s on 16 vCPUs (AMD EPYC).", "r²SCAN single point (9 atoms, 432 k-points, spin-polarised): 39 s on 4 vCPUs (AMD EPYC).", "r²SCAN single point, 5 runs (18 atoms, spin-polarised): from 37 s (6×6×6 k-mesh) to 79 s (216 k-points) on 16 vCPUs (AMD EPYC), summing to 4.6 min.", "Together these used 88 vCPU-minutes."]}}